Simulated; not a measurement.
{"formula": "CaEuTe2", "space_group": "R-3m", "property": "plasma frequency and Fermi velocity", "method": {"name": "r²SCAN+rVV10", "program": "The DFT code and BoltzTraP2 26.3.1", "known_error": "In our tests on 28 metals, its plasma frequencies missed the measured ones by 13% in the median and were mostly too high, most of all in the magnets Fe and FeSn, at 1.7 and 2.6 times the measured."}, "notes": ["BoltzTraP2 interpolated the bands from 396 irreducible k-points. The sums over the Fermi surface are at 300 K, without spin–orbit coupling. The plasma frequency is Drude's, unscreened. All electrons are taken to have one mean free path λ, which isn't calculated. Correlations that make electrons heavier are left out.", "These are the figures of the magnetic order that is given, and can change much with that order.", "The remaining notes are on the crystal's structure and ground state.", "r²SCAN can make the volume of a compound of divalent Eu 5% too small."], "caution": "Some of these results are doubtful; see the notes after them.", "structure": {"cell": {"a": 4.55, "c": 22.297}, "sites": [["Ca", "3a", 0, 0, 0], ["Eu", "3b", 0, 0, 0.5], ["Te", "6c", 0, 0, 0.2526]], "relaxed_in": "r²SCAN+rVV10", "starting_structure": "a calculated one from the Alexandria database"}, "values": {"plasma_frequency_eV": 0.49, "rms_fermi_velocity_1e5_m_per_s": 2.02, "resistivity_times_mean_free_path_1e-16_ohm_m2": 597, "lowest_plasma_frequency_eV": 0.47, "highest_plasma_frequency_eV": 0.5, "resistivity_times_mean_free_path_along_best_axis_1e-16_ohm_m2": 566, "resistivity_times_mean_free_path_along_worst_axis_1e-16_ohm_m2": 669, "spin_polarisation_of_current_percent": 100}, "ground_state": {"method": "r²SCAN+rVV10", "program": "dft", "energy_above_hull_meV_per_atom": 7, "magnetic_order": "ferromagnetic", "kind_of_order_is_decided_in_this_method": false}, "notes_on_the_results": {"notes": ["The plasma frequency is 0.50 eV in the ab plane and 0.47 along c, with a root mean square of 0.49.", "The resistivity times λ is 566 × 10⁻¹⁶ Ω m² in the ab plane and 669 along c, with a harmonic mean of 597.", "The mean plasma frequency is 0.49 eV for the majority spin and 0.00 eV for the minority spin, which add in squares. In these sums the two spins have 0.08 and 0.00 states per eV and atom. With one relaxation time, the current's spin polarisation is 100%, in favour of the majority spin.", "r²SCAN+rVV10 puts europium's filled 4f states too high, so the real crystal may be a semiconductor, with no Fermi surface.", "In this method it has few carriers, whose number rests on a slight overlap of the bands, so these figures are only rough.", "The remaining notes are on the crystal's structure and ground state.", "The magnetic order is undecided, since the lowest states are too close to rank with confidence.", "r²SCAN puts europium's filled 4f states too high, which often closes a gap, and then makes its magnetic order unreliable. In that functional the crystal's electrons nearly fill whole bands, so the real one may well be a semiconductor.", "Spin–orbit coupling takes the ground state's density of states at the Fermi level from 0.11 to 1.06 per eV per atom. So large a change may come from a sharp peak, and is then unreliable.", "r²SCAN+rVV10 can choose the wrong magnetic order in a metal."]}, "run_times": {"this_property": ["r²SCAN+rVV10 single point with band energies, 5 runs (4 atoms, 1,936 k-points, spin-polarised): from 10 s (bands at 169 k-points) to 34 s (bands at 320 k-points) on 16 vCPUs, summing to 99 s.", "BoltzTraP2, band interpolation and Boltzmann transport, 3 runs (4 atoms, 9 bands): from 6 s (169 irreducible k-points) to 8 s (58 irreducible k-points) on 4 vCPUs (AMD EPYC), summing to 21 s.", "Together these used 28 vCPU-minutes."]}}